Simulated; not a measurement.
{"material": "Ruddlesden–Popper Ca₅Ti₄O₁₃, stress-free", "wanted": "its permittivity, soft modes and gap, as a capacitor's dielectric", "series": ["Ruddlesden–Popper A₅Ti₄O₁₃, stress-free: A changes", "Ruddlesden–Popper Caₙ₊₁TiₙO₃ₙ₊₁, stress-free: n changes", "Ruddlesden–Popper Ca₅M₄O₁₃, stress-free: M changes"], "method": "Plane-wave PAW DFT in VASP 6.6.1 (a patched build, r10), at 0 K and without spin, in a neutral periodic cell, Ca₁₀Ti₈O₂₆. It has a cutoff of 600 eV, mostly the GW potentials, a correction for Pulay stress, and 16 k-points, moved a quarter of a step off Γ. The learned potential PET-MAD searched for distortions from 34 shaken starts, and PBEsol relaxed its lowest 3 minima and went on from the lowest. Each functional relaxed the atoms and the lattice itself, and went on downhill wherever a vibration at Γ was unstable, alone or with a strain, whose stiffness was taken from the learned potential. So only distortions with this cell's period were tried. Force constants are by central differences: along all 129 directions in PBEsol, and along the soft and polar ones (21 in r²SCAN+rVV10 and 22 in the LDA) in the others, with PBEsol's between the rest. Optical permittivities and Born charges are by perturbation theory, which VASP doesn't have for meta-GGAs. So each permittivity that is labelled r²SCAN+rVV10 has that functional's structure and forces, but PBEsol's optical part and Born charges on that structure. For fields of 1 MV/cm, the atoms are relaxed at fixed strain under the field's forces on their zero-field Born charges, with the symmetry that the field leaves. Gaps are on a finer mesh through Γ. A hybrid's is for the r²SCAN+rVV10 structure, as PBEsol's gap there plus the hybrid's change from it on a coarse mesh. The dielectric-dependent hybrid is PBE0 with its share of exact exchange set to 1 over PBEsol's mean optical permittivity there.", "definitions": "Permittivities are relative and at fixed strain, for one domain with classical ions at 0 K, and have no part from moving walls, hopping defects or carriers. a, b and c are the conventional axes of the ideal Ruddlesden–Popper structure, as this cell deforms them. Where it shears them, values along a, b and c are along the three perpendicular directions that lie nearest to them. A mean is a third of the trace. A numerical range is for every force constant being 0.1 eV/Å² stiffer or softer, and a permittivity is given as over a value where a direction that carries a dipole is too flat to resolve. The permittivity between two fields is the change in electric displacement over the change in field, each applied to the relaxed cell. An axis's soft mode is the lowest transverse vibration that gives at least a tenth of the ions' permittivity along it, or else the one that gives most. Where several give about a tenth, a slight change in the forces can change which that is. A negative frequency is an imaginary one. A polar distortion is one that allows a polarisation which the ions on their ideal sites wouldn't, and may be only a dopant's off-centring. Shifts are from the nearest ideal sites, less the anions' mean shift. Their polarisation has no part from the electrons, and includes that of the atoms that move around a dopant or vacancy, which isn't ferroelectricity. Space groups hold within 0.012 Å, and coordinations are Hoppe's effective ones. A cell's framework is the bonds of the cations on Ti's sites, up to 1.3 times each one's mean length. The cell counts as its phase while it keeps most of the ideal framework's bonds, gains few others, and keeps roughly its shape, so it may be tilted, distorted, or rebuilt around a dopant.", "known_errors": ["Against measurements, where the first method is judged by marks that were set beforehand. In these checks alone, a cell with any polar distortion counts as having a 1/ε of 0, since none of the measured crystals is ferroelectric.", "1/ε of titanates and KTaO₃ at room temperature, in r²SCAN+rVV10, PBEsol and the LDA: 5 values are off by a mean 46%, 61% and 32%, or with signs −43%, −61% and −12% (mark 20%). That misses. Scored again afterwards, with each polar cell's own permittivity: 5 values are off by a mean 36%, 42% and 32%, or with signs −33%, −41% and −12%.", "1/ε of rutile, titanates and BaZrO₃ under 50 K, in r²SCAN+rVV10, PBEsol and the LDA: 6 values are off by a mean 32%, 49% and 31%, or with signs −27%, −49% and −2.7% (mark 20%). That misses.", "1/ε between undoped oxides or their axes, in r²SCAN+rVV10, PBEsol and the LDA: 20 changes are off by 23%, 24% and 26% of their mean size (mark 50%); the sign is right in 20, 20 and 20 of 20 (mark 80%). That passes. Scored again afterwards, with each polar cell's own permittivity: 20 changes are off by 24%, 26% and 26% of their mean size; the sign is right in 20, 19 and 20 of 20.", "Whether a crystal, alloy or strained film is ferroelectric when cold, in r²SCAN+rVV10, PBEsol and the LDA: it's right in 17, 15 and 17 of 19 (mark 80%). That passes.", "SrTiO₃'s permittivity between ±1 MV/cm at room temperature, from a fit that is probably extrapolated, and which of two directions in rutile a field lowers more, in r²SCAN+rVV10, PBEsol and the LDA: 1 value is off by 39%, 54% and 17%, or with signs 39%, 54% and 17% (mark 30%); the sign is right in 1, 1 and 1 of 1 (mark 100%). That misses.", "Undoped oxides' soft modes at room temperature, in r²SCAN+rVV10, PBEsol and the LDA: 11 values are off by a mean 17%, 27% and 15%, or with signs −14%, −27% and −9% (mark 15%). That misses.", "Undoped oxides' lattice constants at room temperature, in r²SCAN+rVV10, PBEsol and the LDA: 12 values are off by a mean 0.2%, 0.3% and 1.2%, or with signs −0.2%, −0.3% and −1.2% (mark 0.5%). That passes.", "Undoped oxides' optical permittivity, which for the first method is PBEsol's on its structure, in r²SCAN+rVV10, PBEsol and the LDA: 7 values are off by a mean 15%, 16% and 15%, or with signs 15%, 16% and 15% (mark 10%). That misses.", "Undoped oxides' gaps, mostly optical ones, in HSE06, the dielectric-dependent hybrid, r²SCAN+rVV10, PBEsol and the LDA: 18 values are off by a mean 8%, 6%, 29%, 42% and 40%, or with signs −2.6%, 3.0%, −29%, −42% and −40% (mark 10%); 11 changes are off by 38%, 20%, 38%, 48% and 43% of their mean size (mark 50%); the sign is right in 10, 11, 10, 9 and 10 of 11 (mark 80%). That passes.", "A ferroelectric cell's permittivity is that of one frozen domain. So a dopant or strain that makes it more polar can lower it here, and yet raise it at room temperature, by bringing the Curie point nearer. No such permittivity has a check against measurements.", "A finer k-mesh moved a soft mode's force constant by up to 0.1 eV/Å² in rutile, anatase and SrTiO₃, which is about 3% of a permittivity of 100, and 30% of one of 1,000. Equivalent axes can differ by as much. Four cases were repeated whole on finer meshes, which moved their gaps by under 1%.", "In the first 63 repeats in Quantum ESPRESSO, with other potentials, PBEsol's 1/ε differed by a median 3%. Soft crystals differed more: KTaO₃'s permittivity was about 330 here and 2,500 there, and BaO's 109 and 75.", "The learned potential slightly favours polar forms. Of the first 135 cells that were searched again from another seed, two ended lower, by 1 and 4 meV per formula unit. "], "doubts": ["Some of these results are doubtful; see the notes after them."], "static_permittivity_along_a_b_c": {"r²SCAN+rVV10": [238, 238, 41.8], "PBEsol": [435, 435, 43.8], "LDA": [130, 130, 38.1]}, "mean_static_permittivity": {"r²SCAN+rVV10": 173, "PBEsol": 305, "LDA": 99.4}, "principal_static_permittivities": {"r²SCAN+rVV10": [41.8, 206, 270], "PBEsol": [43.8, 252, 620], "LDA": [38.1, 117, 143]}, "optical_permittivity_along_a_b_c": {"PBEsol on the r²SCAN+rVV10 structure": [5.86, 5.86, 5.65], "PBEsol": [5.83, 5.83, 5.64], "LDA": [5.88, 5.88, 5.67]}, "along b (the most polarisable axis in PBEsol)": {"static_permittivity's_numerical_range": {"r²SCAN+rVV10": [212, 273], "PBEsol": [334, 660], "LDA": [123, 138]}, "permittivity_between_fields_of_±1_MV_per_cm": {"r²SCAN+rVV10": 136, "PBEsol": 149, "LDA": 107}, "polarisation_gained_in_each_field_uC_per_cm2": {"r²SCAN+rVV10": [11.35, 12.59], "PBEsol": [12.7, 13.54], "LDA": [9.07, 9.73]}, "energy_stored_in_each_field_J_per_cm3": {"r²SCAN+rVV10": [4.43, 5.43], "PBEsol": [4.19, 5.79], "LDA": [4.03, 4.56]}}, "soft_mode_along_a_b_c_per_cm": {"r²SCAN+rVV10": [66, 66, 211], "PBEsol": [42, 42, 204], "LDA": [82, 82, 214]}, "its_share_of_the_ions'_permittivity": {"r²SCAN+rVV10": [0.37, 0.37, 0.22], "PBEsol": [0.62, 0.62, 0.28], "LDA": [0.1, 0.1, 0.13]}, "the_cell's_lowest_and_highest_optical_vibration_per_cm": {"PBEsol": [42, 792]}, "gap_eV": {"r²SCAN+rVV10": 2.85, "PBEsol": 2.49, "LDA": 2.44, "HSE06": 4.01, "dielectric-dependent hybrid": 4.02}, "dielectric-dependent_hybrid's_share_of_exact_exchange": 0.173, "space_group": {"r²SCAN+rVV10": "Cmc2_1, with a polar distortion", "PBEsol": "Cmc2_1, with a polar distortion", "LDA": "Cmc2_1, with a polar distortion"}, "a_b_c_A": {"r²SCAN+rVV10": [3.819, 3.819, 34.556], "PBEsol": [3.818, 3.818, 34.442], "LDA": [3.78, 3.78, 34.099]}, "angles_deg": {"r²SCAN+rVV10": [90.0, 90.0, 90.7], "PBEsol": [90.0, 90.0, 90.9], "LDA": [90.0, 90.0, 91.0]}, "volume_per_formula_unit_A3": {"r²SCAN+rVV10": 252.0, "PBEsol": 251.05, "LDA": 243.59}, "mean_polar_shift_of_Ti_along_a_b_c_A": {"r²SCAN+rVV10": [-0.019, 0.019, 0.0], "PBEsol": [-0.022, 0.022, 0.0], "LDA": [-0.02, 0.02, 0.0]}, "polarisation_of_the_ions'_shifts_by_formal_charges_uC_per_cm2": {"r²SCAN+rVV10": 6.2, "PBEsol": 7.1, "LDA": 7.0}, "mean_angle_at_the_anions_that_join_octahedra_deg": {"r²SCAN+rVV10": 155.2, "PBEsol": 154.6, "LDA": 153.8}, "what_explains_them_in_r²SCAN+rVV10": {"by_element": {"Ca": {"mean_bond_A": 2.436, "shortest_bond_A": 2.275, "coordination": 7.0, "largest_shift_A": 0.25, "mean_PBEsol_born_charge_along_a_b_c_e": [2.41, 2.41, 2.55]}, "Ti": {"mean_bond_A": 1.952, "shortest_bond_A": 1.917, "coordination": 6.0, "largest_shift_A": 0.12, "mean_PBEsol_born_charge_along_a_b_c_e": [6.85, 6.85, 6.27]}, "O": {"largest_shift_A": 0.47, "mean_PBEsol_born_charge_along_a_b_c_e": [-3.03, -3.03, -2.91]}}, "framework's_bonds": {"ideal": 48, "lost": 0, "new": 0}, "valence_edge": {"over_the_mean_potential_at_the_oxygen_cores_eV": 121.82, "elements'_shares": {"O": 0.95}}, "conduction_edge": {"over_the_mean_potential_at_the_oxygen_cores_eV": 124.67, "elements'_shares": {"Ti": 0.94}}}, "r²SCAN+rVV10_structure": {"cell_A": [[3.796, 3.796, 0.0], [3.842, -3.842, 0.0], [-1.898, -1.898, -17.278]], "fractional_positions": {"Ca": "0.2082 0.4614 0.4301; 0.1029 0.5411 0.2185; 0.0072 0.4602 0.0000; 0.7219 0.9614 0.4301; 0.2918 0.9614 0.5699; 0.6155 0.0411 0.2185; 0.3971 0.0411 0.7815; 0.4928 0.9602 0.0000; 0.7781 0.4614 0.5699; 0.8845 0.5411 0.7815", "Ti": "0.3343 0.4947 0.6683; 0.4446 0.5020 0.8898; 0.1657 0.9947 0.3317; 0.8340 0.9947 0.6683; 0.0554 0.0020 0.1102; 0.9452 0.0020 0.8898; 0.6660 0.4947 0.3317; 0.5548 0.5020 0.1102", "O": "0.1171 0.2130 0.6543; 0.0372 0.7130 0.6543; 0.2452 0.2098 0.9074; 0.1622 0.7098 0.9074; 0.3432 0.5199 0.5586; 0.3155 0.4836 0.7802; 0.4628 0.2130 0.3457; 0.6331 0.2931 0.6861; 0.3378 0.2098 0.0926; 0.7272 0.2914 0.8726; 0.1568 0.0199 0.4414; 0.7155 0.0199 0.5586; 0.1845 0.9836 0.2198; 0.9647 0.9836 0.7802; 0.9236 0.0200 0.0000; 0.3829 0.7130 0.3457; 0.5530 0.7931 0.6861; 0.2548 0.7098 0.0926; 0.6454 0.7914 0.8726; 0.8669 0.7931 0.3139; 0.9470 0.2931 0.3139; 0.7728 0.7914 0.1274; 0.8546 0.2914 0.1274; 0.7845 0.5199 0.4414; 0.5353 0.4836 0.2198; 0.5764 0.5200 0.0000"}}, "notes_on_the_results": {"doubts": ["In PBEsol a vibration that carries a dipole is so soft that the static permittivity along b (the most polarisable axis in PBEsol) is uncertain by more than 20%.", "The functionals differ more than twofold on the static permittivity along b (the most polarisable axis in PBEsol).", "In r²SCAN+rVV10, PBEsol and the LDA the cell is polar, so its permittivity may be a frozen ferroelectric's, and far from that at room temperature."]}, "run_times": ["a search with the learned potential PET-MAD, 3 runs (16 to 44 atoms): 34 to 208 s each on 16 vCPUs (AMD EPYC).", "PBEsol relaxation in VASP, 4 runs (44 atoms): 567 to 995 s each on 32 vCPUs (AMD EPYC, Intel Xeon).", "PBEsol forces on displaced atoms in VASP, 12 runs (44 atoms): 1,098 to 1,918 s each on 32 vCPUs (AMD EPYC, Intel Xeon).", "r²SCAN+rVV10 relaxation in VASP (44 atoms): 1,717 s on 32 vCPUs (Intel Xeon).", "PBEsol permittivity and Born charges by perturbation theory in VASP, 2 runs (44 atoms): 2,897 to 3,353 s each on 32 vCPUs (AMD EPYC).", "r²SCAN+rVV10 forces on displaced atoms in VASP, 9 runs (44 atoms): 1,010 to 5,419 s each on 32 vCPUs (AMD EPYC, Intel Xeon).", "r²SCAN+rVV10 relaxation under constant forces in VASP, 4 runs (44 atoms): 1,644 to 3,818 s each on 32 vCPUs (AMD EPYC, Intel Xeon).", "r²SCAN+rVV10 levels on a fine mesh in VASP (44 atoms): 584 s on 32 vCPUs (Intel Xeon).", "PBEsol relaxation under constant forces in VASP, 4 runs (44 atoms): 314 to 1,292 s each on 32 vCPUs (AMD EPYC, Intel Xeon).", "PBEsol levels on a fine mesh in VASP, 2 runs (44 atoms): 215 to 253 s each on 32 vCPUs (Intel Xeon).", "LDA relaxation in VASP (44 atoms): 1,124 s on 32 vCPUs (AMD EPYC).", "LDA forces on displaced atoms in VASP, 4 runs (44 atoms): 498 to 1,325 s each on 32 vCPUs (AMD EPYC).", "LDA permittivity and Born charges by perturbation theory in VASP (44 atoms): 3,409 s on 32 vCPUs (AMD EPYC).", "LDA relaxation under constant forces in VASP, 2 runs (44 atoms): 741 to 1,030 s each on 32 vCPUs (AMD EPYC).", "LDA levels on a fine mesh in VASP (44 atoms): 466 s on 32 vCPUs (AMD EPYC).", "HSE06 single point in VASP, 3 runs (16 to 44 atoms): 238 to 2,332 s each on 32 vCPUs (AMD EPYC, Intel Xeon).", "dielectric-dependent hybrid single point in VASP (44 atoms): 2,506 s on 32 vCPUs (AMD EPYC).", "PBEsol relaxation in VASP, 4 runs (16 to 20 atoms): 96 to 160 s each on 16 vCPUs (AMD EPYC, Intel Xeon).", "PBEsol forces on displaced atoms in VASP, 3 runs (16 to 20 atoms): 248 to 636 s each on 16 vCPUs (AMD EPYC).", "r²SCAN+rVV10 relaxation in VASP, 2 runs (16 to 20 atoms): 630 to 951 s each on 16 vCPUs (AMD EPYC).", "PBEsol permittivity and Born charges by perturbation theory in VASP, 2 runs (16 to 20 atoms): 528 to 872 s each on 16 vCPUs (AMD EPYC).", "r²SCAN+rVV10 forces on displaced atoms in VASP, 4 runs (16 to 20 atoms): 498 to 1,066 s each on 16 vCPUs (AMD EPYC, Intel Xeon).", "LDA relaxation in VASP, 2 runs (16 to 20 atoms): 141 to 184 s each on 16 vCPUs (AMD EPYC).", "LDA forces on displaced atoms in VASP, 3 runs (16 to 20 atoms): 131 to 623 s each on 16 vCPUs (AMD EPYC).", "PBEsol levels on a fine mesh in VASP, 2 runs (16 to 20 atoms): 107 to 185 s each on 16 vCPUs (AMD EPYC, Intel Xeon)."]}